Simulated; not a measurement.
{"formula": "NiSbAs", "space_group": "P2/m", "property": "relaxed structure and formation energy", "method": {"name": "r²SCAN", "program": "dft", "known_error": "On compounds other than oxides and halides in our tests, it missed measured formation enthalpies by 0.06 eV per atom and volumes by 1.6% on average. Its competing phases and elements may have used any of our builds. Put on one zero, their energies agreed within 0.13 meV per atom in nine of ten, but about one magnetic run in fifty ended in another state."}, "notes": ["A learned potential took the relaxation's first steps, and DFT finished it. No distortion of lower symmetry was looked for, except any that an order of spins or orbitals brings, so the crystal may be unstable against one.", "The values with spin–orbit coupling rest on a further run, with no atom moved. All the others leave it out.", "The hull is built from a list of measured and predicted phases of these elements, in the same method. Most of those were relaxed by a learned potential and then loosely by DFT, which in a few left the potential's cell as it was.", "In our tests the cohesive energies of 22 transition metals missed by 0.4 eV per atom on average, and a compound carries its elements' errors in proportion.", "The states at the Fermi level are averaged over about 0.1 eV.", "A label such as Ni1 counts that element's sites, in the structure's order."], "values": {"formation_energy_eV_per_atom": -0.175, "energy_above_hull_meV_per_atom": 61, "cohesive_energy_eV_per_atom": 3.53, "band_gap_eV": 0.0, "states_at_fermi_level_per_eV_per_atom": 0.39, "unenhanced_sommerfeld_coefficient_mJ_per_K2_per_mol_of_atoms": 0.91, "density_g_per_cm3": 7.55, "volume_Å3_per_atom": 18.73, "magnetic_order": "none", "formation_energy_with_spin_orbit_eV_per_atom": -0.175, "band_gap_with_spin_orbit_eV": 0.0, "states_at_fermi_level_with_spin_orbit_per_eV_per_atom": 0.38, "dimensions_of_bonding": 3, "is_polar": false, "nearest_neighbours_Å": {"Ni–As": 2.45, "Ni–Sb": 2.46}, "neighbours": {"Ni1": "2 Sb at 2.46 Å and 4 As at 2.46 Å", "Ni2": "2 As at 2.45 Å and 4 Sb at 2.51 Å", "Sb": "3 Ni (1 at 2.46 and 2 at 2.51 Å), 1 Sb at 2.79 Å and 2 As at 3.28 Å [4 more As at 3.45 to 3.51 Å]", "As": "3 Ni (1 at 2.45 and 2 at 2.46 Å), 1 As at 2.61 Å and 2 Sb at 3.28 Å"}, "shortest_distances_of_other_pairs_Å": {"Ni–Ni": 3.73}, "lowest_mixture_of_other_formulas": [{"formula": "NiAs2", "space_group": "Pnnm", "share_of_atoms": 0.5, "formation_energy_eV_per_atom": -0.28, "structure_is_from": "the Materials Project"}, {"formula": "NiSb2", "space_group": "Pnnm", "share_of_atoms": 0.5, "formation_energy_eV_per_atom": -0.193, "structure_is_from": "the Materials Project"}], "energy_above_that_mixture_meV_per_atom": 61}, "structure": {"cell": {"a": 4.965, "b": 3.727, "c": 6.082, "beta": 92.82}, "sites": [["Ni", "1a", 0, 0, 0], ["Ni", "1h", 0.5, 0.5, 0.5], ["Sb", "2m", 0.2236, 0, 0.6481], ["As", "2n", 0.2939, 0.5, 0.1256]], "relaxed_in": "r²SCAN", "before_relaxation": {"source": "a calculated one from the Open Quantum Materials Database", "space_group": "P2/m", "cell": {"a": 4.984, "b": 3.735, "c": 6.126, "beta": 93.09}, "sites": [["Ni", "1a", 0, 0, 0], ["Ni", "1h", 0.5, 0.5, 0.5], ["Sb", "2m", 0.2242, 0, 0.6508], ["As", "2n", 0.2935, 0.5, 0.1269]]}}, "notes_on_the_results": {"notes": ["Through its 4 As, Ni1 shares edges with 2 Ni, and corners with 4 Ni (Ni–As–Ni 120°). Through its 2 As, Ni2 shares corners with 4 Ni (Ni–As–Ni 120°). That count leaves out Sb.", "The formation energy is relative to ferromagnetic fcc Ni, rhombohedral Sb and black As (not its usual form).", "Another structure of this formula, one from Alexandria in space group Pmn2_1, lies 50 meV per atom below the crystal. That structure has a formation energy of −0.225 eV per atom and 18.6 Å³ per atom, and is listed with 6 atoms in its primitive cell. On its own mesh of k-points, that structure's gap is zero in r²SCAN.", "No lower state came from starting with parallel or opposed spins."]}, "run_times": {"relaxation_and_ground_state": ["The learned potential PET-OMat, first guess at the structure, which DFT may not use (6 atoms): 12 s on 4 vCPUs (AMD EPYC).", "r²SCAN single point, 9 runs (6 atoms): from 14 s (288 k-points, light settings) to 44 s (756 k-points) on 4 vCPUs (Intel Xeon), summing to 3.8 min.", "r²SCAN single point, 4 runs (12 atoms, spin-polarised, light settings): from 5 s (150 k-points) to 19 s (147 k-points) on 16 vCPUs, summing to 49 s.", "r²SCAN relaxation, 2 runs (6 atoms, 6 steps): 8 s (336 k-points) and 27 s (756 k-points) on 16 vCPUs (Intel Xeon).", "r²SCAN single point with band energies (6 atoms, 400 k-points, bands at 516 k-points): 6 s on 16 vCPUs (AMD EPYC).", "r²SCAN single point with density of states (6 atoms, 160 k-points, 1,280-point k-mesh for the density of states): 6 s on 16 vCPUs (AMD EPYC).", "r²SCAN+SOC single point with density of states (6 atoms, 160 k-points, 1,280-point k-mesh for the density of states): 16 s on 16 vCPUs (AMD EPYC).", "Together these used 46 vCPU-minutes."]}}